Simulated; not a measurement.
{"formula": "KUSiO5", "space_group": "C2/c", "property": "magnetic ground state among collinear orders", "method": {"name": "r²SCAN+U (U = 1 eV on uranium)", "program": "dft", "known_error": "On oxides and halides of Ce and uranium we have tested it on only two measured magnets, which are too few to give its error."}, "notes": ["The moments are spins alone, and a site's is that within a sphere whose radius is about 0.4 of its atom's shortest bond.", "The values with spin–orbit coupling rest on a further run, with no atom moved and the spins started along c. All the others leave it out. A small change in an actinide's spin doesn't show that the coupling matters little.", "The moments on uranium are the spins alone, without the orbital moment, which opposes the spin and is usually as large or larger. The real moments on uranium, and their order, may be quite different, or they may vanish.", "In our tests on UO₂, CeO₂ and CeF₃, the gap in r²SCAN+U was about 1 to 3 eV too narrow (against the measured gaps in Chen and Kaltsoyannis, J. Phys. Chem. C 126, 11426, 2022; Lukens et al., Chemical Science, 2023; and Itoh et al., Journal of Luminescence, 2009).", "With spin–orbit coupling a gap in r²SCAN+U is usually too narrow, so it needn't be nearer the real one than the gap without."], "caution": "Some of these results are doubtful; see the notes after them.", "values": {"magnetic_order": "antiferromagnetic", "kind_of_order_is_decided_in_this_method": true, "net_moment_μB_per_formula_unit": 0.0, "site_moments_μB": {"U": [0.88, -0.88]}, "with_spin_orbit": {"sizes_of_spin_moments_μB": {"U": 0.82}}, "without_it_on_the_same_k_points": {"sizes_of_spin_moments_μB": {"U": 0.88}}, "list_of_orders": [{"order": "spins opposed in all of the U–U pairs at 3.94 Å and all at 5.94 Å", "energy_meV_per_magnetic_atom": -4.9}, {"order": "the ground state's order (spins opposed in all of the U–U pairs at 3.94 Å and none at 5.94 Å)", "energy_meV_per_magnetic_atom": -4.9}, {"order": "spins opposed in all of the U–U pairs at 3.94 Å and half at 5.94 Å", "energy_meV_per_magnetic_atom": -4.9}, {"order": "spins opposed in half of the U–U pairs at 3.94 Å and all at 5.94 Å", "energy_meV_per_magnetic_atom": -2.4}, {"order": "parallel spins", "energy_meV_per_magnetic_atom": 0}]}, "structure": {"cell": {"a": 7.194, "b": 9.441, "c": 7.887, "beta": 115.3}, "sites": [["K", "4e", 0, 0.3375, 0.25], ["U", "4a", 0, 0, 0], ["Si", "4e", 0, 0.687, 0.25], ["O", "4e", 0, 0.0693, 0.25], ["O", "8f", 0.0836, 0.2117, 0.6271], ["O", "8f", 0.185, 0.4176, 0.8885]], "relaxed_in": "r²SCAN+U (U = 1 eV on uranium)", "starting_structure": "a calculated one from the Alexandria database"}, "ground_state": {"method": "r²SCAN+U", "program": "dft", "energy_above_hull_meV_per_atom": 42}, "notes_on_the_results": {"notes": ["By their coarse meshes of k-points, the list's energies can be several meV off.", "Spins are opposed in all of the U–U pairs at 3.94 Å. The spins form alternating (001) layers, 3.6 Å apart. The pairs that O bridges at over 140° are U–O–U at 3.94 Å (143°), all opposed.", "This is the lowest state found from nine collinear starts. The list's distances and energies, per U, are from rougher runs with fewer k-points, on the structure relaxed from parallel spins. With the full k-points, and relaxed only where that promised a gain, this state lies 4.9 meV per U below parallel spins. Relaxing this order promised next to no gain, so its structure is the one to which the parallel start relaxed. The list leaves out further states, from −2.4 up.", "The electrons with a U may settle in several states, and this is the lowest that a search found in this cell."]}}